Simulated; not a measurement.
{"formula": "CaSc3Ni8", "space_group": "R3m", "property": "relaxed structure and formation energy", "method": {"name": "r²SCAN", "program": "dft", "known_error": "On alloys and other crystals with few anions or none in our tests, it missed measured formation enthalpies by 0.05 eV per atom and volumes by 1.5% on average. Its competing phases and elements may have used any of our builds. Put on one zero, their energies agreed within 0.13 meV per atom in nine of ten, but about one magnetic run in fifty ended in another state."}, "notes": ["A learned potential took the relaxation's first steps, and DFT finished it. No distortion of lower symmetry was looked for, except any that an order of spins or orbitals brings, so the crystal may be unstable against one.", "The hull is built from a list of measured and predicted phases of these elements, in the same method. Most of those were relaxed by a learned potential and then loosely by DFT, which in a few left the potential's cell as it was.", "In our tests the cohesive energies of 22 transition metals missed by 0.4 eV per atom on average, and a compound carries its elements' errors in proportion.", "The states at the Fermi level are averaged over about 0.1 eV.", "A label such as Sc1 counts that element's sites, in the structure's order.", "The formation energy is relative to fcc Ca, hcp Sc (ferromagnetic in r²SCAN, unlike the real metal; the moments lower that metal by about 40 meV per Sc atom) and ferromagnetic fcc Ni.", "Our list of phases has no other structure of this formula, so none was compared."], "values": {"formation_energy_eV_per_atom": -0.377, "energy_above_hull_meV_per_atom": 20, "cohesive_energy_eV_per_atom": 4.66, "band_gap_eV": 0.0, "states_at_fermi_level_per_eV_per_atom": 0.61, "unenhanced_sommerfeld_coefficient_mJ_per_K2_per_mol_of_atoms": 1.44, "density_g_per_cm3": 6.49, "volume_Å3_per_atom": 13.75, "magnetic_order": "none", "dimensions_of_bonding": 3, "is_polar": true, "nearest_neighbours_Å": {"Ni–Ni": 2.41, "Sc–Ni": 2.8, "Ca–Ni": 2.86}, "neighbours": {"Ca": "12 Ni (3 at 2.86, 6 at 2.90 and 3 at 2.91 Å) and 4 Sc (3 at 3.00 and 1 at 3.01 Å)", "Sc1": "12 Ni (3 at 2.80, 6 at 2.84 and 3 at 2.86 Å), 3 Sc at 2.99 Å and 1 Ca at 3.01 Å", "Sc2": "12 Ni (3 at 2.81, 6 at 2.84 and 3 at 2.86 Å) and 4 Sc (1 at 2.97 and 3 at 2.99 Å)", "Sc3": "12 Ni (3 at 2.87, 6 at 2.88 and 3 at 2.94 Å), 1 Sc at 2.97 Å and 3 Ca at 3.00 Å", "Ni1": "6 Ni (3 at 2.47 and 3 at 2.49 Å), 3 Ca at 2.86 Å and 3 Sc at 2.87 Å [icosahedron]", "Ni2": "6 Ni at 2.41 Å and 6 Sc at 2.86 Å [icosahedron]", "Ni3": "6 Ni at 2.41 to 2.49 Å, 4 Sc (1 at 2.81, 2 at 2.84 and 1 at 2.94 Å) and 2 Ca at 2.90 Å [icosahedron]", "Ni4": "6 Ni (1 at 2.41, 2 at 2.42 and 3 at 2.47 Å), 5 Sc (1 at 2.80, 2 at 2.84 and 2 at 2.88 Å) and 1 Ca at 2.91 Å [icosahedron]"}, "lowest_mixture_of_other_formulas": [{"formula": "ScNi2", "space_group": "Fd-3m", "share_of_atoms": 0.625, "formation_energy_eV_per_atom": -0.488, "structure_is_from": "the Materials Project"}, {"formula": "CaSc2Ni9", "space_group": "R-3m", "share_of_atoms": 0.25, "formation_energy_eV_per_atom": -0.313, "structure_is_from": "OQMD"}, {"formula": "CaNi", "space_group": "R-3m", "share_of_atoms": 0.125, "formation_energy_eV_per_atom": -0.114, "structure_is_from": "Alexandria"}], "energy_above_that_mixture_meV_per_atom": 20}, "structure": {"cell": {"a": 4.885, "c": 23.943}, "sites": [["Ca", "3a", 0, 0, 0], ["Sc", "3a", 0, 0, 0.1257], ["Sc", "3a", 0, 0, 0.5004], ["Sc", "3a", 0, 0, 0.6243], ["Ni", "3a", 0, 0, 0.3126], ["Ni", "3a", 0, 0, 0.8128], ["Ni", "9b", 0.1653, 0.8347, 0.3984], ["Ni", "9b", 0.1684, 0.8316, 0.894]], "relaxed_in": "r²SCAN", "before_relaxation": {"source": "a calculated one from the Alexandria database", "space_group": "R3m", "cell": {"a": 4.933, "c": 24.189}, "sites": [["Ca", "3a", 0, 0, 0], ["Sc", "3a", 0, 0, 0.1256], ["Sc", "3a", 0, 0, 0.5], ["Sc", "3a", 0, 0, 0.6241], ["Ni", "3a", 0, 0, 0.3124], ["Ni", "3a", 0, 0, 0.8127], ["Ni", "9b", 0.1653, 0.8347, 0.3983], ["Ni", "9b", 0.1684, 0.8316, 0.8939]]}}, "notes_on_the_results": {"notes": ["The relaxed crystal is itself among the listed phases, one from Alexandria.", "No lower state came from starting with parallel spins."]}, "run_times": {"relaxation_and_ground_state": ["The learned potential PET-OMat, first guess at the structure, which DFT may not use (12 atoms): 8 s on 4 vCPUs (Intel Xeon).", "r²SCAN single point, 5 runs (12 atoms): from 13 s (196 k-points, light settings) to 28 s (500 k-points) on 4 vCPUs (AMD EPYC), summing to 1.8 min.", "r²SCAN relaxation (12 atoms, 256 k-points, 4 steps): 13 s on 16 vCPUs (AMD EPYC).", "r²SCAN single point with band energies (12 atoms, 256 k-points, bands at 154 k-points): 14 s on 16 vCPUs (AMD EPYC).", "Together these used 15 vCPU-minutes."]}}